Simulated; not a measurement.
{"formula": "MgBeGeO4", "space_group": "I-4", "property": "spin–orbit splittings at the band edges", "method": {"name": "r²SCAN with spin–orbit coupling", "program": "dft", "known_error": "In our tests on 11 semiconductors with no atom heavier than tellurium, r²SCAN's split-off energies were typically 5% under the measured ones (in Carrier and Wei, arXiv:cond-mat/0403409), while its gaps are usually too narrow, and its spin splittings have had only one test against measurement (Sakano et al., arXiv:1205.3005)."}, "notes": ["The bands, and so the gap, were made self-consistent with spin–orbit coupling, with no atom moved.", "Coordinates of k are in the reciprocal axes of the conventional cell.", "The remaining notes are on the crystal's structure and ground state.", "The gap in r²SCAN is typically 20 to 30% too narrow, by our tests."], "values": {"r²SCAN_gap_without_the_coupling_eV": 4.67, "r²SCAN_gap_with_the_coupling_eV": 4.67, "valence_top_at": "zone-boundary point k = (0.5, 0, 0.5)", "conduction_bottom_at": "Γ", "valence_spin_splitting_meV": 0, "valence_spin_splitting_coefficient_α_eV_Å": "under 0.05", "conduction_spin_splitting_meV": 0, "conduction_spin_splitting_coefficient_α_eV_Å": "under 0.05"}, "structure": {"cell": {"a": 4.567, "c": 7.291}, "sites": [["Mg", "2a", 0, 0, 0], ["Be", "2c", 0, 0.5, 0.25], ["Ge", "2b", 0, 0, 0.5], ["O", "8g", 0.1854, 0.2708, 0.3738]], "relaxed_in": "r²SCAN", "starting_structure": "a calculated one from the Alexandria database"}, "ground_state": {"method": "r²SCAN", "program": "dft", "energy_above_hull_meV_per_atom": 58, "magnetic_order": "none"}, "notes_on_the_results": {"notes": ["Without the coupling, neither edge is a threefold level that lies clear of the other bands, so no split-off energy is given.", "Spins at the valence edge: the band's two branches lie within 1 meV of each other. Near the zone-boundary point k = (0.5, 0, 0.5) they have no splitting that is linear in k, or one with a coefficient under 0.05 eV Å. The fit gives about 0.011, which is too small to be resolved here.", "Spins at the conduction edge: the band's two branches lie within 1 meV of each other. Near Γ they have no splitting that is linear in k, or one with a coefficient under 0.05 eV Å."]}, "run_times": {"this_property": ["r²SCAN+SOC single point with band energies (7 atoms, 5×5×5 k-mesh, with a search for the band edges over many further k-points): 6 s on 16 vCPUs (Intel Xeon)."]}}